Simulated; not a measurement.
{"formula": "DyBi2O4I", "space_group": "P4/mmm", "property": "Seebeck coefficient against doping and temperature", "of": {"carriers": "holes"}, "method": {"name": "Boltzmann equation at a constant relaxation time, on r²SCAN's bands with spin–orbit coupling", "program": "VASP 6.6.1 and BoltzTraP2 26.3.1", "known_error": "In our only tests with gaps over 1 eV in r²SCAN, on three oxides and TiCoSb, whose gaps reach 2.2 eV, it fell short of all 14 measured coefficients, typically by a third."}, "notes": ["The bands are VASP's, with its own PAW files, since our DFT code can't give spin–orbit coupling with the PAW files that we made to hold 4f in the core. So their gap without the coupling can differ from the ground state's.", "BoltzTraP2 interpolated the bands from 237 k-points that symmetry leaves distinct, and misses further points near the edges by about 1 meV.", "Each mass is that of one parabolic band with as many holes and the same conductivity or Seebeck coefficient.", "While one sign of carrier conducts, the coefficient depends on how the relaxation time changes with energy, and not on its length. The second set of values has scattering in proportion to the density of states, which in doped crystals missed measurements by more, nearly always falling short, and sometimes had the wrong sign.", "The highest power factor is sought among the dopings of 10¹⁷ to 10²¹ per cm³ that give the coefficient the carriers' own sign, and leave the Fermi level within 0.5 eV of the gap.", "Doping only moves the Fermi level in the static crystal's bands, which is crude at 10²¹ per cm³. Phonon drag and polarons are left out, and whether the crystal can be so doped or so heated isn't calculated.", "The remaining notes are on the crystal's structure and ground state.", "Dy is calculated as trivalent, with its 4f electrons held in the core, so their moment and levels are left out. Its PAW file is pslibrary's, regenerated with an added f projector that was set by agreement with VASP.", "The gap in r²SCAN is typically 20 to 30% too narrow, by our tests.", "With spin–orbit coupling a gap in r²SCAN is usually too narrow, so it needn't be nearer the real one than the gap without.", "The ground state's values with spin–orbit coupling are our DFT code's without it, plus the changes that VASP finds in r²SCAN, since our DFT code can't add it with our PAW files that hold 4f electrons in the core."], "caution": "Some of these results are doubtful; see the notes after them.", "structure": {"cell": {"a": 3.907, "c": 9.677}, "sites": [["Dy", "1a", 0, 0, 0], ["Bi", "2h", 0.5, 0.5, 0.2543], ["O", "4i", 0, 0.5, 0.1414], ["I", "1b", 0, 0, 0.5]], "relaxed_in": "r²SCAN", "starting_structure": "a measured one from the Crystallography Open Database"}, "values": {"net_doping_per_cm3": [1e+18, 1e+19, 1e+20, 1e+21], "seebeck_coefficient_microvolt_per_K": {"300 K": [614, 416, 218, 54], "600 K": [683, 484, 287, 108], "900 K": [727, 530, 333, 148]}, "seebeck_coefficient_with_scattering_by_density_of_states_microvolt_per_K": {"300 K": [595, 397, 200, 26], "600 K": [652, 454, 256, 67], "900 K": [660, 494, 296, 109]}, "seebeck_coefficient_by_axis_microvolt_per_K": {"a": {"300 K": [614, 415, 218, 53], "600 K": [681, 483, 285, 105], "900 K": [724, 527, 329, 142]}, "c": {"300 K": [709, 514, 334, 195], "600 K": [900, 702, 502, 278], "900 K": [896, 711, 510, 288]}}, "conductivity_over_relaxation_time_1e18_per_ohm_m_s": {"300 K": [0.036, 0.36, 3.5, 28], "600 K": [0.031, 0.31, 3.0, 25], "900 K": [0.026, 0.26, 2.6, 23]}, "conductivity_over_relaxation_time_by_axis_1e18_per_ohm_m_s": {"a": {"300 K": [0.053, 0.53, 5.2, 41], "600 K": [0.045, 0.45, 4.5, 37], "900 K": [0.039, 0.39, 3.8, 33]}, "c": {"300 K": [0.0002, 0.002, 0.021, 0.7], "600 K": [0.0007, 0.0071, 0.076, 1.5], "900 K": [0.0016, 0.016, 0.17, 2.4]}}, "fermi_level_below_the_valence_band_top_eV": {"300 K": [-0.13, -0.07, -0.01, 0.13], "600 K": [-0.31, -0.19, -0.06, 0.11], "900 K": [-0.5, -0.32, -0.14, 0.08]}, "conductivity_mass_in_electron_masses": {"300 K": [0.79, 0.79, 0.81, 1.0], "600 K": [0.92, 0.92, 0.94, 1.1], "900 K": [1.1, 1.1, 1.1, 1.3]}, "seebeck_mass_in_electron_masses": {"300 K": [2.5, 2.5, 2.4, 1.8], "600 K": [2.2, 2.2, 2.1, 2.0], "900 K": [2.1, 2.1, 2.1, 2.0]}, "highest_power_factor_over_relaxation_time_1e10_W_per_m_K2_s": {"300 K": 18, "600 K": 34, "900 K": 50}, "doping_at_that_power_factor_per_cm3": {"300 K": 2e+20, "600 K": 4e+20, "900 K": 7e+20}, "seebeck_coefficient_at_that_power_factor_microvolt_per_K": {"300 K": 170, "600 K": 170, "900 K": 170}}, "ground_state": {"method": "r²SCAN", "program": "our DFT code", "energy_above_hull_meV_per_atom": 0, "magnetic_order_without_4f_moments": "none"}, "notes_on_the_results": {"notes": ["The bands have a gap of 1.39 eV, against a gap of 1.75 eV without spin–orbit coupling. The 4f electrons of Dy are held in the core. That leaves out their moments, which would scatter the carriers, and their levels, which may lie in the gap and trap them.", "Within 0.3 eV of their top, the valence bands have maxima at R (2 valleys) and at Γ (one valley, 0.22 eV lower). Valleys with a barrier of under 15 meV between them count as one.", "At 900 K and light doping, the undoped crystal's own electrons and holes shrink the second set's values, which then hang on the gap.", "The undoped values hang on the gap, and the coefficient above all on the assumption that electrons and holes have the same relaxation time. At 900 K they hold only for a perfect crystal, since a real one's defects can outnumber so few carriers. At 900 K the coefficient can be tens of μV/K off, since the sums count no state over 18 kT from the Fermi level. At 300 and 600 K the gap is too wide for the sums to give them.", "The values without an axis are for grains of all orientations side by side. It can conduct under 5% as well along c as it does at best, so the coefficient there is of little use, and a few carriers of the other sign can set it.", "The remaining notes are on the crystal's structure and ground state.", "The ground state's band edges weren't searched for again with spin–orbit coupling, so its gap with that may be too wide."]}, "run_times": {"this_property": ["VASP, r²SCAN single point, 2 runs (8 atoms): 28 s (32 k-points, light settings) and 85 s (128 k-points) on 4 vCPUs (AMD EPYC).", "VASP, r²SCAN single point with band energies (8 atoms, 64 k-points, bands at 77 k-points): 3.4 min on 4 vCPUs (AMD EPYC).", "VASP, r²SCAN+SOC single point with band energies, 3 runs (8 atoms, 64 k-points): from 5.2 min (bands at 40 k-points) to 11 min (bands at 111 k-points) on 16 vCPUs, summing to 26 min.", "BoltzTraP2, band interpolation and Boltzmann transport (8 atoms, 5 bands, 237 irreducible k-points): 4 s on 4 vCPUs (AMD EPYC).", "BoltzTraP2, band interpolation and search for valleys (8 atoms, 5 bands, 237 irreducible k-points): 3 s on 4 vCPUs (AMD EPYC).", "Together these used 7.3 vCPU-hours."]}}